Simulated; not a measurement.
{"formula": "MnRh3Al2", "space_group": "P4/mmm", "property": "magnetic ground state among collinear orders", "method": {"name": "r²SCAN", "program": "dft", "known_error": "On metals of V to Ni other than oxides and halides in our tests, it told rightly whether a magnet has a net moment or is an antiferromagnet in 82 of 96, made strong magnets' net moments 14% too large on average, and gave moments to 13 of 22 that have no magnetic order. Its competing phases and elements may have used any of our builds. Put on one zero, their energies agreed within 0.13 meV per atom in nine of ten, but about one magnetic run in fifty ended in another state."}, "notes": ["The moments are spins alone, and a site's is that within a sphere whose radius is about 0.4 of its atom's shortest bond.", "A label such as Rh2 counts that element's sites, in the structure's order.", "Plain r²SCAN's moments in the antiferromagnetic metals that we tested were about right where the measured ones are large, but 1 to 2 μB too high where those are about 2 μB or less. Plain r²SCAN also gives moments, small or large, to many metals that have no magnetic order."], "caution": "Some of these results are doubtful; see the notes after them.", "values": {"magnetic_order": "antiferromagnetic", "kind_of_order_is_decided_in_this_method": true, "net_moment_μB_per_formula_unit": 0.0, "site_moments_μB": {"Mn": [3.98, -3.98], "Rh2": [0.33, -0.33]}, "list_of_orders": [{"order": "the ground state's order (spins opposed in none of the Mn–Mn pairs at 3.00 Å and all at 9.03 Å)", "energy_meV_per_magnetic_atom": -7.6}, {"order": "parallel spins", "energy_meV_per_magnetic_atom": 0}, {"order": "spins opposed in half of the Mn–Mn pairs at 3.00 Å and none at 9.03 Å", "energy_meV_per_magnetic_atom": 7.3}, {"order": "spins opposed in 1/4 of the Mn–Mn pairs at 3.00 Å and none at 9.03 Å", "energy_meV_per_magnetic_atom": 22}, {"order": "spins opposed in all of the Mn–Mn pairs at 3.00 Å and none at 9.03 Å", "energy_meV_per_magnetic_atom": 29}]}, "structure": {"cell": {"a": 2.998, "c": 9.016}, "sites": [["Mn", "1a", 0, 0, 0], ["Rh", "1d", 0.5, 0.5, 0.5], ["Rh", "2h", 0.5, 0.5, 0.1758], ["Al", "2g", 0, 0, 0.3322]], "relaxed_in": "r²SCAN", "starting_structure": "a calculated one from the Alexandria database"}, "ground_state": {"method": "r²SCAN", "program": "dft", "energy_above_hull_meV_per_atom": 15}, "notes_on_the_results": {"notes": ["By their coarse meshes of k-points, the list's energies can be several meV off.", "The crystal lies 15 meV per atom above another structure of this formula, one built by analogy with a form of MnNi₃Al₂, in space group P-3m1.", "Spins are parallel out to 8.99 Å, and opposed in all of the Mn–Mn pairs at 9.02 Å and in none at 9.48 Å. The spins form alternating (001) layers, 9.0 Å apart.", "This is the lowest state found from nine collinear starts. The list's distances and energies, per Mn, are from rougher runs with fewer k-points, on the structure relaxed from parallel spins. With the two compared states relaxed and with the full k-points, this state lies 8.6 meV per Mn below parallel spins. The list leaves out further states, from +32 up."]}}